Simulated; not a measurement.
{"material": "Fm-3m Pt(111) on C2/c Cu₆Sn₅(100)", "family": "joints between two conductors", "design": {"substrate": "Cu6Sn5", "film": "Pt", "fit": 1}, "method": "One abrupt interface between two stoichiometric slabs in vacuum, at 0 K, with the film strained to the substrate. Indices are on the axes of each space group's standard setting. Each crystal was relaxed beforehand in r²SCAN+rVV10 in VASP. The learned potential PET-MAD ranked its faces and endings, and with D3 chose the arrangement, and but for magnetic metals and some other magnets set the film's thinning and inner displacements and each slab's far face, which DFT holds as they are. r²SCAN+rVV10 in our DFT code (PAW, 480 eV, dipole correction) relaxed up to 6 Å on each side of the interface, and the same atoms of each slab alone, for up to three pairs of endings. The values are those of the pair with the highest work of separation less the cost of its two cuts, which is the potential's less what the bare slabs gain in DFT.", "check_against_measurements": {"summary": "The works were compared with published values for 30 pairs. The 6 pairs of solid elements, whose values rest on estimated surface energies, were 0.27 J/m² off (root mean square), but the 24 of a metal on a carbide, nitride or boride, mostly measured as liquid drops and then raised by 28% (the median by which the solid metals' calculated surface energies exceed their liquids' measured surface tensions), were 1.3 J/m² too high on average, and their differences hardly beat predicting none (1.15 against 1.26 J/m²). The work functions of 41 faces, nearly all of elements, were 0.31 eV off, and 0.11 eV too low on average. Works between other compounds, and the distance, are unchecked. About a fifth of the library was added after this comparison: most of its magnets, ordered alloys and semimetals, every crystal of over 24 atoms, and those with Pr, Nd or a noble gas.", "properties": {"work of separation": {"bar": "missed, with an error in a change of 1.18 J/m², against a bar of 0.45 and 1.44 for predicting no change", "least_change_taken_as_resolved": "1.45 J/m²"}, "contact potential": {"bar": "missed, with an error in a change of 0.41 eV, against a bar of 0.30 and 0.82 for predicting no change", "least_change_taken_as_resolved": "0.45 eV"}}}, "warnings": ["Nothing tests how far the two crystals would react in time, or whether this interface could be grown. Other faces, endings or oxygen contents can give very different values."], "substrate": {"formula": "Cu6Sn5", "space_group": "C2/c", "lattice_lengths_A": [10.944, 7.237, 9.824], "face": "(100)", "cells_in_the_ending": 1, "outer_planes_before_relaxing": "Cu₂Sn₂, Cu₂Sn₂ at 1.2 Å, Cu₄Sn₂ at 2.3 Å", "on_the_relaxed_bare_face": "each element's outermost atom lies at a depth of 0.0 Å for Sn and 0.3 Å for Cu", "bare_work_function_eV": 4.64}, "film": {"formula": "Pt", "space_group": "Fm-3m", "lattice_lengths_A": [3.935, 3.935, 3.935], "face": "(111)", "cells_in_the_ending": 1, "outer_planes_before_relaxing": "Pt, Pt at 2.3 Å", "note": "The lattice lengths are the unstrained crystal's, and the bare levels the strained film's.", "bare_work_function_eV": 5.86}, "fit": "11 cells of Pt(111) on 1 of Cu₆Sn₅(100), with [2-31] along [010], in 71.1 Å² and 132 atoms; the film is strained by +0.8% and −4.4% in the plane and +2.5% along its normal", "values": {"work_of_separation_J_per_m2": 3.15, "shortest_distance_across_A": 2.53, "contact_potential_eV": 1.22}, "standard_errors": {"work_of_separation_J_per_m2": 0.02, "contact_potential_eV": 0.05, "shortest_distance_across_A": 0.02}, "definitions": {"work_of_separation_J_per_m2": "The energy to part the interface into two relaxed slabs, with the film still strained.", "shortest_distance_across_A": "The shortest distance between an atom of the substrate and one of the film.", "contact_potential_eV": "The film's work function less the substrate's, on the bare faces that join.", "standard_errors": "Rough allowances for tied endings, a field in a slab, charge in r²SCAN's bands or a semimetal's gap on the k-mesh. They aren't statistical, and leave out the method's own error."}, "search": ["the learned potential PET-MAD, with D3's dispersion, relaxed 48 placings of 3 pairs of endings, and has a work of separation of 3.19 J/m² for this one", "Cu₆Sn₅ ends, before relaxing and in one cell of its face, in Cu₂Sn₂, Cu₂Sn₂ at 1.2 Å, Cu₄Sn₂ at 2.3 Å"], "other_endings": ["in the same DFT with Cu₆Sn₅ ending in Cu₂Sn₂, Cu₂Sn₂ at 1.1 Å, Cu₂Sn₂ at 2.2 Å, which ranks 0.03 J/m² behind: contact potential +1.29 eV and work of separation 3.13 J/m², with a bare work function of 4.58 eV for Cu₆Sn₅ and Pt–Cu nearest across (its joined cell's furthest atom, of Cu, moved 1.10 Å)", "in the same DFT with Cu₆Sn₅ ending in Cu₂Sn₂, Cu₄Sn₂ at 1.2 Å, Cu₂Sn₂ at 2.3 Å, which ranks 0.05 J/m² behind: contact potential +1.32 eV and work of separation 3.10 J/m², with a bare work function of 4.54 eV for Cu₆Sn₅ and Pt–Cu nearest across (its joined cell's furthest atom, of Cu, moved 0.57 Å)", "another pair of endings ties with the first, in this ranking or in the potential's alone, so its values could have come first"], "bonding": "shortest distance across 2.53 Å (Pt–Cu, the film's atom first); contacts within 1.17 times their covalent radii and 0.7 Å of both atoms' shortest: Pt–Cu 16.9 per nm² at 2.53–2.98 Å, Pt–Sn 15.5 per nm² at 2.57–2.91 Å", "structure": {"cell_A": [[7.237, 0.0, 0.0], [0.0, 9.824, 0.0], [0.0, 0.0, 43.2]], "symbols": "Sn Sn Cu Cu Sn Sn Cu Cu Cu Cu Cu Cu Sn Sn Cu Cu Sn Sn Cu Cu Sn Sn Sn Sn Cu Cu Sn Sn Cu Cu Cu Cu Cu Cu Sn Sn Cu Cu Sn Sn Cu Cu Sn Sn Sn Sn Cu Cu Sn Sn Cu Cu Cu Cu Cu Cu Sn Sn Cu Cu Sn Sn Cu Cu Sn Sn Pt Pt Pt Pt Pt Pt Pt Pt Pt Pt Pt Pt Pt Pt Pt Pt Pt Pt Pt Pt Pt Pt Pt Pt Pt Pt Pt Pt Pt Pt Pt Pt Pt Pt Pt Pt Pt Pt Pt Pt Pt Pt Pt Pt Pt Pt Pt Pt Pt Pt Pt Pt Pt Pt Pt Pt Pt Pt Pt Pt Pt Pt Pt Pt Pt Pt", "substrate_atoms": 66, "positions_from_the_learned_potential_A": [[0.93, 9.19, 7.29], [6.29, 4.27, 7.29], [7.04, 6.81, 7.6], [0.19, 1.9, 7.6], [2.65, 2.72, 8.25], [4.59, 7.64, 8.25], [3.29, 0.07, 8.54], [3.94, 4.99, 8.53], [7.13, 8.18, 9.63], [0.1, 3.28, 9.63], [6.07, 5.74, 9.66], [1.17, 0.83, 9.66], [1.47, 5.64, 9.3], [5.76, 0.72, 9.31], [3.76, 6.35, 10.65], [3.48, 1.44, 10.65], [4.86, 3.68, 10.71], [2.38, 8.59, 10.71], [7.17, 9.6, 11.67], [0.07, 4.7, 11.67], [6.09, 7.15, 11.88], [1.15, 2.24, 11.88], [4.74, 0.23, 12.64], [2.5, 5.14, 12.64], [3.65, 7.62, 12.86], [3.59, 2.71, 12.86], [6.07, 3.63, 13.79], [1.17, 8.54, 13.79], [7.06, 1.01, 13.86], [0.18, 5.92, 13.86], [3.62, 9.01, 14.96], [3.62, 4.09, 14.96], [2.44, 6.55, 14.96], [4.79, 1.64, 14.96], [5.05, 6.55, 14.96], [2.18, 1.64, 14.96], [0.18, 7.18, 16.06], [7.06, 2.26, 16.06], [1.17, 4.56, 16.12], [6.07, 9.47, 16.12], [3.59, 0.57, 17.05], [3.65, 5.48, 17.05], [2.5, 7.96, 17.27], [4.74, 3.04, 17.27], [1.18, 1.07, 18.01], [6.07, 5.98, 17.99], [0.04, 8.45, 18.23], [7.22, 3.53, 18.25], [2.47, 4.4, 19.2], [4.78, 9.3, 19.13], [3.5, 1.78, 19.36], [3.74, 6.72, 19.35], [0.08, 0.07, 20.23], [7.18, 5.05, 20.21], [5.99, 7.31, 20.28], [1.27, 2.36, 20.32], [1.44, 7.49, 20.35], [5.82, 2.51, 20.32], [3.59, 7.59, 21.82], [3.57, 2.88, 21.77], [4.84, 5.2, 21.67], [2.54, 0.35, 21.85], [0.01, 1.47, 22.27], [0.01, 6.55, 22.28], [5.87, 9.04, 22.25], [1.08, 4.08, 22.28], [3.13, 5.84, 35.91], [4.24, 4.64, 33.56], [2.05, 7.02, 31.25], [3.14, 5.84, 28.91], [4.23, 4.65, 26.55], [2.75, 4.34, 24.23], [5.11, 7.63, 35.91], [6.22, 6.42, 33.56], [4.03, 8.81, 31.25], [5.1, 7.63, 28.94], [6.16, 6.45, 26.69], [4.62, 6.18, 24.09], [0.5, 6.73, 35.91], [1.61, 5.53, 33.56], [6.66, 7.91, 31.25], [0.52, 6.73, 28.96], [1.62, 5.55, 26.62], [7.23, 5.23, 24.45], [4.45, 0.48, 35.91], [5.56, 9.1, 33.56], [3.37, 1.66, 31.25], [4.45, 0.48, 28.94], [5.51, 9.12, 26.64], [3.92, 8.84, 24.09], [7.08, 9.41, 35.91], [0.95, 8.21, 33.56], [6.0, 0.77, 31.25], [7.09, 9.4, 28.96], [0.97, 8.21, 26.62], [6.66, 7.89, 24.43], [2.47, 8.52, 35.91], [3.58, 7.32, 33.56], [1.4, 9.7, 31.25], [2.49, 8.52, 28.91], [3.56, 7.33, 26.49], [2.0, 7.01, 24.03], [3.79, 3.16, 35.91], [4.9, 1.96, 33.56], [2.71, 4.34, 31.25], [3.8, 3.16, 28.93], [4.86, 1.99, 26.59], [3.32, 1.68, 24.14], [6.42, 2.27, 35.91], [0.29, 1.06, 33.56], [5.34, 3.45, 31.25], [6.42, 2.27, 28.96], [0.28, 1.06, 26.68], [5.91, 0.83, 24.36], [1.82, 1.37, 35.91], [2.93, 0.17, 33.56], [0.74, 2.55, 31.25], [1.83, 1.37, 28.95], [2.92, 0.19, 26.55], [1.3, 9.74, 24.2], [5.76, 4.95, 35.91], [6.87, 3.74, 33.56], [4.69, 6.13, 31.25], [5.76, 4.95, 28.96], [6.83, 3.77, 26.69], [5.28, 3.46, 23.94], [1.16, 4.05, 35.91], [2.27, 2.85, 33.56], [0.08, 5.23, 31.25], [1.18, 4.05, 28.97], [2.26, 2.86, 26.64], [0.68, 2.59, 24.43]], "relaxed_positions_A": [[0.93, 9.19, 7.29], [6.29, 4.27, 7.29], [7.04, 6.81, 7.6], [0.19, 1.9, 7.6], [2.65, 2.72, 8.25], [4.59, 7.64, 8.25], [3.29, 0.07, 8.54], [3.94, 4.99, 8.53], [7.13, 8.18, 9.63], [0.1, 3.28, 9.63], [6.07, 5.74, 9.66], [1.17, 0.83, 9.66], [1.47, 5.64, 9.3], [5.76, 0.72, 9.31], [3.76, 6.35, 10.65], [3.48, 1.44, 10.65], [4.86, 3.68, 10.71], [2.38, 8.59, 10.71], [7.17, 9.6, 11.67], [0.07, 4.7, 11.67], [6.09, 7.15, 11.88], [1.15, 2.24, 11.88], [4.74, 0.23, 12.64], [2.5, 5.14, 12.64], [3.65, 7.62, 12.86], [3.59, 2.71, 12.86], [6.07, 3.63, 13.79], [1.17, 8.54, 13.79], [7.06, 1.01, 13.86], [0.18, 5.92, 13.86], [3.62, 9.01, 14.96], [3.62, 4.09, 14.96], [2.44, 6.55, 14.96], [4.79, 1.64, 14.96], [5.05, 6.55, 14.96], [2.18, 1.64, 14.96], [0.18, 7.18, 16.06], [7.06, 2.26, 16.06], [1.17, 4.56, 16.12], [6.07, 9.47, 16.12], [3.59, 0.57, 17.05], [3.65, 5.48, 17.05], [2.5, 7.96, 17.27], [4.74, 3.04, 17.27], [1.17, 1.09, 17.99], [6.08, 5.99, 17.98], [0.06, 8.45, 18.23], [7.21, 3.54, 18.25], [2.46, 4.39, 19.18], [4.8, 9.29, 19.09], [3.48, 1.77, 19.36], [3.77, 6.7, 19.35], [0.07, 0.08, 20.22], [7.19, 5.07, 20.21], [6.01, 7.33, 20.29], [1.27, 2.36, 20.32], [1.46, 7.46, 20.32], [5.81, 2.49, 20.3], [3.56, 7.5, 21.89], [3.55, 2.82, 21.8], [4.86, 5.15, 21.69], [2.52, 0.31, 21.9], [-0.0, 1.45, 22.29], [0.04, 6.55, 22.32], [5.86, 9.01, 22.27], [1.05, 4.05, 22.3], [3.12, 5.85, 35.87], [4.23, 4.65, 33.52], [2.04, 7.03, 31.22], [3.15, 5.83, 28.88], [4.24, 4.63, 26.54], [2.72, 4.33, 24.23], [5.1, 7.64, 35.87], [6.21, 6.44, 33.52], [4.02, 8.82, 31.22], [5.1, 7.62, 28.93], [6.16, 6.43, 26.7], [4.58, 6.17, 24.1], [0.49, 6.75, 35.87], [1.6, 5.54, 33.52], [6.65, 7.93, 31.22], [0.52, 6.72, 28.94], [1.62, 5.52, 26.62], [7.2, 5.22, 24.47], [4.44, 0.49, 35.87], [5.55, 9.12, 33.52], [3.36, 1.67, 31.22], [4.45, 0.47, 28.91], [5.51, 9.11, 26.65], [3.9, 8.83, 24.11], [7.07, 9.42, 35.87], [0.94, 8.22, 33.52], [5.99, 0.78, 31.22], [7.09, 9.38, 28.94], [0.97, 8.19, 26.63], [6.62, 7.87, 24.46], [2.46, 8.53, 35.87], [3.57, 7.33, 33.52], [1.39, 9.71, 31.22], [2.5, 8.5, 28.89], [3.56, 7.31, 26.49], [1.97, 7.01, 24.06], [3.78, 3.17, 35.87], [4.89, 1.97, 33.52], [2.7, 4.35, 31.22], [3.81, 3.15, 28.91], [4.86, 1.99, 26.59], [3.3, 1.66, 24.17], [6.41, 2.28, 35.87], [0.28, 1.08, 33.52], [5.33, 3.46, 31.22], [6.43, 2.25, 28.94], [0.28, 1.04, 26.69], [5.88, 0.82, 24.37], [1.81, 1.39, 35.87], [2.92, 0.18, 33.52], [0.73, 2.57, 31.22], [1.84, 1.35, 28.93], [2.92, 0.17, 26.55], [1.26, 9.74, 24.24], [5.75, 4.96, 35.87], [6.86, 3.76, 33.52], [4.68, 6.14, 31.22], [5.76, 4.94, 28.95], [6.82, 3.74, 26.7], [5.26, 3.45, 23.89], [1.15, 4.07, 35.87], [2.26, 2.86, 33.52], [0.07, 5.25, 31.22], [1.18, 4.04, 28.96], [2.26, 2.85, 26.65], [0.65, 2.58, 24.46]], "largest_force_eV_per_A": 0.024}, "run_times": ["structure search with the learned potential PET-MAD and D3 (132 atoms): 255 s on 16 vCPUs (AMD EPYC).", "r²SCAN+rVV10 relaxation of a slab in our DFT code, 7 runs (66 to 132 atoms): 69 to 353 s each on 16 vCPUs (AMD EPYC).", "r²SCAN+rVV10 single point of a slab in our DFT code, 3 runs (132 atoms): 299 to 354 s each on 60 vCPUs (AMD EPYC).", "r²SCAN+rVV10 single point of a slab in our DFT code, 4 runs (66 atoms): 96 to 147 s each on 16 vCPUs (AMD EPYC)."]}